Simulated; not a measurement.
{"formula": "CaNi6Ga6", "space_group": "Immm", "property": "optical response and colour of a metal", "method": {"name": "r²SCAN", "program": "dft", "known_error": "In our tests on 21 metals, its reflectance near 633 nm missed the measured one by 4 percentage points in the median, but by 19 to 28 in copper, TiN and AuAl₂, and in an earlier test by 38 in VN."}, "notes": ["The spectrum is that of independent particles, without local fields or spin–orbit coupling. The free electrons' damping isn't calculated, but taken as 0.1 eV. The transitions between bands are smeared by 0.1 eV, and their lifetimes, which would smooth peaks and dips, are left out.", "A reflectance is a flat surface's at normal incidence, and the colour is that of its mirror reflection in daylight. They and ε are means over polarisations. The film is free-standing and has that mean ε, and the sunlight is AM1.5G. The sphere is far smaller than the wavelength, and a value for a range is a mean over photon energy.", "The lowest plasmon is taken as the first energy at which ε₁ rises through zero with an ε₂ under 2, or under 5 if that zero is sharp. The strongest peak of energy loss can lie far higher. Over 8 eV ε₁ often grazes zero, so the plasmon can be many eV wide, and another zero could have counted. Its energy hasn't been tested against measurement."], "values": {"unscreened_plasma_energy_of_free_electrons_eV": 3.98, "least_unscreened_plasma_energy_over_polarisations_eV": 2.63, "polarisation_of_plasmon_and_onset": "along b", "lowest_plasmon_eV": 14.96, "interband_onset_eV": null, "reflectance_percent": {"450 nm": 46, "550 nm": 55, "633 nm": 65, "650 nm": 66}, "permittivity_at_633_nm": {"ε1": -9.6, "ε2": 16}, "interband_ε2": {"0.5 eV": 75, "0.75 eV": 44, "1 eV": 40, "1.25 eV": 33, "1.5 eV": 27, "2 eV": 15, "3 eV": 13, "5 eV": 8.9}, "plasmonic_quality_−ε1/ε2_at_633_nm": 0.6, "colour_CIELAB": {"L*": 80, "a*": 5, "b*": 10, "C*": 11}, "sunlight_absorbed_by_an_opaque_piece_percent": 36, "daylight_through_a_10_nm_film_percent": 33, "width_of_hyperbolic_range_eV": 0.0, "absorption_of_a_small_sphere_in_water_um2_per_um3": {"400 to 700 nm": 19, "700 to 1350 nm": 3.8}, "mean_interband_ε2_from_800_to_2500_nm": 40}, "structure": {"cell": {"a": 4.972, "b": 8.172, "c": 8.588}, "sites": [["Ca", "2a", 0, 0, 0], ["Ni", "4h", 0, 0.2595, 0.5], ["Ni", "8k", 0.25, 0.25, 0.25], ["Ga", "4g", 0, 0.341, 0], ["Ga", "4i", 0, 0, 0.3449], ["Ga", "4j", 0.5, 0, 0.1851]], "relaxed_in": "r²SCAN", "starting_structure": "a calculated one from the Alexandria database"}, "ground_state": {"method": "r²SCAN", "program": "dft", "energy_above_hull_meV_per_atom": 22, "magnetic_order": "none"}, "notes_on_the_results": {"notes": ["The free electrons' plasma energy is 3.98 eV (3.1 along a, 5.5 along b and 2.6 along c). The plasmon is given for light polarised along b, where the crystal conducts best. That polarisation's ε₁ first rises through zero at 3.62 eV, but with an ε₂ of 8.8 that is too damped to count as a plasmon. The lowest zero that is sharp, or has little loss, is the plasmon at 14.96 eV.", "For light polarised along b, the ε₂ of the transitions between bands is already over 1 at 0.3 eV, the lowest energy that is looked at, so no onset is given. A clear window, in which it stays under 1 just above the plasmon, is looked for only where the plasmon lies under 5 eV.", "At 633 nm, by axis, ε is −5.1 + 18i along a, −17 + 12i along b and −6.8 + 19i along c. Depending on the polarisation, it reflects 58% along a, 78% along b and 61% along c, a contrast of 20 points.", "The absorption of a small sphere of it in water has no strong, clear peak between 0.5 and 5 eV, but rises to 60 μm² per μm³ by 5 eV. The sphere's plasmon needs ε₁ near −3.5 and a small ε₂.", "From 2.38 eV to 4.25 eV, ε₁ is negative for one polarisation and positive for another, and that is the widest of several such stretches. But to count as hyperbolic it has to be larger in size than ε₂ in both, and no such range is 0.05 eV wide. Within that stretch it comes nearest at 2.85 eV, where ε is 4.3 + 13i along a, −3.1 + 9.3i along b and 1.7 + 14i along c."]}, "run_times": {"this_property": ["r²SCAN single point with independent-particle optics (13 atoms, 360 k-points, 190 bands, k·p interpolation between the k-points): 4.0 min on 4 vCPUs (AMD EPYC)."]}}